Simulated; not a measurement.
{"formula": "Ba3SrCa2Te6", "space_group": "C2/m", "property": "effective masses", "method": {"name": "r²SCAN+rVV10 without spin–orbit coupling or phonons, as the bare bands' conductivity masses, averaged over each edge's carriers at 300 K", "program": "The DFT code and BoltzTraP2 26.3.1", "known_error": "In our tests against HSE06 with spin–orbit coupling, r²SCAN's mean masses were 8% off for the electrons of 12 semiconductors and 13% off for the holes of nine, which were mostly too light."}, "notes": ["A carrier's mass is the harmonic mean over directions.", "The distance to the next band is the least at one k-point, among the states within 0.1 eV of the edge.", "Spin–orbit coupling on its heavy atoms can change the masses markedly.", "Coordinates of k are in the reciprocal axes of the conventional cell.", "The remaining notes are on the crystal's structure and ground state.", "The gap in r²SCAN+rVV10 is typically 20 to 30% too narrow, by our tests.", "With spin–orbit coupling a gap in r²SCAN+rVV10 is usually too narrow, so it needn't be nearer the real one than the gap without."], "structure": {"cell": {"a": 20.774, "b": 4.76, "c": 9.539, "beta": 103.43}, "sites": [["Ba", "2a", 0, 0, 0], ["Ba", "4i", 0.3341, 0, 0.6678], ["Sr", "2c", 0, 0, 0.5], ["Ca", "4i", 0.3321, 0, 0.165], ["Te", "4i", 0.1645, 0, 0.5994], ["Te", "4i", 0.1722, 0, 0.0693], ["Te", "4i", 0.4934, 0, 0.2552]], "relaxed_in": "r²SCAN+rVV10", "starting_structure": "a calculated one from the Alexandria database"}, "values": {"electron_mass_mₑ": 0.38, "electron_masses_by_direction_mₑ": {"at 25° from c": 0.37, "across that direction": 0.38}, "electron_density_of_states_mass_mₑ": 0.95, "effective_density_of_conduction_states_at_300_K_per_cm3": 2.3e+19, "conduction_bottom_at": "zone-boundary point k = (1, 0, 0)", "distance_to_the_next_conduction_band_eV": 0.44, "hole_mass_mₑ": 0.63, "hole_masses_by_direction_mₑ": {"at 23° from [10−1]": 0.54, "along b": 0.69, "at 18° from [101]": 0.7}, "hole_density_of_states_mass_mₑ": 0.68, "effective_density_of_valence_states_at_300_K_per_cm3": 1.4e+19, "valence_top_at": "Γ", "distance_to_the_next_valence_band_eV": 0.0}, "ground_state": {"method": "r²SCAN+rVV10", "program": "dft", "energy_above_hull_meV_per_atom": 23, "magnetic_order": "none"}, "run_times": {"this_property": ["r²SCAN+rVV10 single point with band energies, 6 runs (12 atoms, 24 k-points): from 13 s (bands at 40 k-points) to 43 s (bands at 320 k-points) on 16 vCPUs (AMD EPYC), summing to 2.9 min.", "BoltzTraP2, band interpolation and Boltzmann transport (12 atoms, 6 bands, 791 irreducible k-points): 21 s on 4 vCPUs (AMD EPYC).", "Together these used 47 vCPU-minutes."]}}